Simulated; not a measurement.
{"formula": "Ti2Ni2CuAl5", "space_group": "P4/mbm", "property": "electric field gradients and quadrupole couplings", "method": {"name": "r²SCAN", "program": "our DFT code", "known_error": "In our tests on 74 crystals, 83 quadrupole couplings of various elements lay typically 10% from the measured ones, and within 25% four times in five, though small ones can be far off."}, "notes": ["The gradients are for atoms at rest. Vzz is the tensor's principal value of largest size. A coupling is the size of eQVzz/h, for the isotope's tabulated quadrupole moment Q (Stone, IAEA, INDC(NDS)-0833, 2021). A site's number counts its element's sites in the structure's order.", "The gradient at Ni is less sure than the known error says. In our repeats of gradients over 0.3 × 10²¹ V/m² that passed our other checks, our DFT code's and VASP's sizes differed by over a quarter at 17 of 48 sites of Ni and 12 of 44 of Ir, against 4% of all others.", "At Ti, Ni, Al1 and Al2, a coarser mesh of k-points may change the gradient by up to a quarter, or by 0.04 × 10²¹ V/m² where it is small."], "caution": "Some of these results are doubtful; see the notes after them.", "values": {"sites": {"Ti": {"Vzz_1e21_V_per_m2": -5.29, "asymmetry": 0.08, "isotope": "49Ti", "quadrupole_coupling_size_MHz": 31.6, "highest_NQR_line_MHz": 6.77}, "Ni": {"Vzz_1e21_V_per_m2": 2.73, "asymmetry": 0.62, "isotope": "61Ni", "quadrupole_coupling_size_MHz": 10.7, "highest_NQR_line_MHz": 5.67}, "Cu": {"Vzz_1e21_V_per_m2": -0.36, "asymmetry": 0.0, "Vzz_axis": "along c", "isotope": "63Cu", "quadrupole_coupling_size_MHz": 1.9, "highest_NQR_line_MHz": 0.952}, "Al1": {"Vzz_1e21_V_per_m2": -2.59, "asymmetry": 0.04, "isotope": "27Al", "quadrupole_coupling_size_MHz": 9.18, "highest_NQR_line_MHz": 2.75}, "Al2": {"Vzz_1e21_V_per_m2": 0.78, "asymmetry": 0.28, "isotope": "27Al", "quadrupole_coupling_size_MHz": 2.75, "highest_NQR_line_MHz": 0.812}}}, "structure": {"cell": {"a": 8.696, "c": 3.752}, "sites": [["Ti", "4g", 0.1819, 0.6819, 0], ["Ni", "4g", 0.3845, 0.8845, 0], ["Cu", "2a", 0, 0, 0], ["Al", "2c", 0, 0.5, 0.5], ["Al", "8j", 0.0617, 0.207, 0.5]], "relaxed_in": "r²SCAN", "starting_structure": "a calculated one from the Alexandria database"}, "ground_state": {"method": "r²SCAN", "program": "our DFT code", "energy_above_hull_meV_per_atom": 98, "magnetic_order": "none"}, "notes_on_the_results": {"notes": ["At Cu, a coarser mesh of k-points changes the gradient by 5%.", "By Löwdin's projections, Cu's d orbitals hold 9.71 electrons, and dxy + dx²−y² − (dxz + dyz)/2 − dz² is +0.02, with z along the axis of Vzz. These counts move charge from anions to cations, so they compare only between sites with like neighbours, and to about 0.03 electron. A positive imbalance makes Vzz more positive, but uneven p orbitals, which aren't counted, often outweigh it."]}, "run_times": {"this_property": ["Our DFT code, r²SCAN single point with electric field gradients (20 atoms, 648 k-points): 23 s on 16 vCPUs (Intel Xeon).", "Our DFT code, r²SCAN single point with electric field gradients (20 atoms, 288 k-points): 61 s on 4 vCPUs (Intel Xeon).", "Our DFT code, r²SCAN single point (20 atoms, 288 k-points): 71 s on 4 vCPUs (Intel Xeon).", "Together these used 15 vCPU-minutes."]}}